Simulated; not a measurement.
{"formula": "MgMnFeO4", "space_group": "P4_122", "property": "Bader charges", "method": {"name": "r²SCAN+U (U = 1.7 eV on Mn and 2.5 eV on Fe), with Bader's analysis of the density", "program": "our DFT code", "known_error": "In our tests on over 100 crystals, our DFT code's and VASP's mean charges of an element differed by 0.01 e in the median, and by about 0.3 e at most, in perchlorates, where our DFT code's match a calculation with all the electrons."}, "notes": ["A Bader charge is not an oxidation state: in a salt it's usually smaller, and in an alloy it also counts how the atoms share the space.", "Our own script averages the atoms' charges, and gives any maximum of the density on a bond between two like atoms of a non-metal or metalloid to those atoms.", "The remaining notes are on the crystal's structure and ground state.", "In our tests on oxides, the gap in r²SCAN with a U missed measured ones by 0.5 eV on average, and was about as often too wide as too narrow.", "r²SCAN+U can choose the wrong magnetic order, or give one to a crystal that really has none."], "values": {"mean_charges_e": {"Mg": 1.75, "Mn": 1.83, "Fe": 1.91, "O": -1.37}, "mean_basin_volumes_Å3": {"Mg": 5.3, "Mn": 7.8, "Fe": 7.6, "O": 13.8}}, "structure": {"cell": {"a": 5.857, "c": 8.847}, "sites": [["Mg", "4c", 0.2453, 0.2453, 0.375], ["Mn", "4a", 0, 0.2525, 0], ["Fe", "4b", 0.5, 0.2485, 0], ["O", "8d", 0.0287, 0.2436, 0.7525], ["O", "8d", 0.2447, 0.482, 0.9885]], "relaxed_in": "r²SCAN+U (U = 1.7 eV on Mn and 2.5 eV on Fe)", "starting_structure": "a calculated one from the Open Quantum Materials Database"}, "ground_state": {"method": "r²SCAN+U", "program": "our DFT code", "energy_above_hull_meV_per_atom": 37, "magnetic_order": "ferrimagnetic"}, "run_times": {"this_property": ["Our DFT code, r²SCAN+U single point with Bader charges (28 atoms, 150 k-points, spin-polarised): 69 s on 16 vCPUs (AMD EPYC)."]}}